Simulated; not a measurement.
{"material": "amorphous SiO₂/largely crystalline HfO₂ with an oxide layer of 50% Al and 50% Tm", "family": "dipole layers between amorphous silica and largely crystalline hafnia", "design": {"dopant": "Tm", "codopant": "Al", "share": 50}, "added_cations_1e14_per_cm2": {"Al": 3.63, "Tm": 3.63}, "method": "Learned potentials made this structure. NEP89 quenched the two films, and PET-MAD relaxed them, and then, with every mass set to 25 u, melted the middle of the stack at 5000 K, held it at 3200 K for 4.5 ps, cooled it to 1400 K in 9 ps and then to 100 K, and relaxed it. r²SCAN in our DFT code at 500 eV (PAW, Γ point, dipole correction) then relaxed it for up to 12 steps, towards 0.12 eV/Å. Atoms tagged 0 stayed where the potentials put them, and those tagged 2 moved as one body. The undoped stacks' and crystalline oxides' values were calculated beforehand in our DFT code, with the same PAW files. A threshold shift is the vacuum step of a blank, which is the same stack with a layer of HfO₂, less this stack's. The learned potential is poor for open 4f shells, so it melted Lu in place of Tm, and only the DFT relaxation tells the two apart. There Tm is trivalent, with its 4f electrons held in the core, so their levels are left out of the gap.", "check_against_measurements": "This method missed its check: for six elements, differences between mean shifts were 0.32 V off, where 0.25 was allowed and predicting no change gives 0.44. That supports a large change's direction, and not its size. The other quantities are unchecked. Measured with Al alone, in other stacks: +40 mV for each 10¹⁴/cm² (Suarez-Segovia et al., IEEE Electron Device Letters), and +0.12 V for 0.56 nm of its oxide (Zheng et al., IEEE Transactions on Electron Devices, 2022). No measured shift was compared for Tm.", "limits": "There is no silicon channel, gate metal or fixed charge, and the layer was put at the interface by hand. The potentials have no explicit long-range electrostatics. PET-MAD's energies favour large dipoles more than r²SCAN's do, so it probably exaggerates differences between layers. The slab's free faces can set its gap. The melt's height is fixed by an assumed volume for each oxide, which the added thickness mostly repeats.", "note": "This is one small glass. Its step scatters from glass to glass by 0.6 to 1.2 V, depending on the layer, so only the mean of many is a prediction. A state's shares are as our DFT code divides it among the atoms, and another division would give other shares.", "caution": "Some of these results are doubtful; see the notes after them.", "zero_of_the_shifts": "The blank only adds HfO₂ to HfO₂, which should shift nothing, yet its vacuum step lies 0.26 ± 0.05 V from that of the stack with no layer, for an unknown cause. So the zero of these shifts is unsure by about that much, and those from the blank were mostly more negative than the measured ones. This layer's mean shift is negative from the blank and positive from the stack with no layer, so the calculation doesn't show which way it moves a threshold.", "threshold_shift_of_all_cells_V": {"mean": -0.088, "standard_error": 0.086, "cells": 127, "mean_from_the_stack_with_no_layer": 0.173}, "r2SCAN": {"vacuum_step_hafnia_less_silica_eV": -1.37, "slab_gap_eV": 4.127, "highest_filled_state_shares": {"O": 0.95, "Si": 0.01, "Hf": 0.0, "Al": 0.04, "Tm": 0.0}, "lowest_empty_state_shares": {"O": 0.41, "Si": 0.0, "Hf": 0.59, "Al": 0.0, "Tm": 0.0}, "threshold_shift_V": -0.633, "largest_force_left_eV_per_angstrom": 0.218, "dopants": {"Al": {"effective_coordination_number": 4.1, "oxygen_bond_angstrom": 1.781, "share_of_its_oxygens_on_Si": 0.56, "share_of_its_oxygens_on_Hf": 0.31}, "Tm": {"effective_coordination_number": 5.06, "oxygen_bond_angstrom": 2.22, "share_of_its_oxygens_on_Si": 0.67, "share_of_its_oxygens_on_Hf": 0.43}}, "Si_O_Si_bridges": 37, "oxygens_on_one_Si": 22, "O_O_bonds": 0}, "structure_from_the_learned_potentials": {"cell_angstrom": [10.5, 10.5, 30.0], "elements": "O O Si O Si Si Si O O O O Si O O O O O O O Si O Si O Si O Si Si O O Si O Si O O O O O Si O O Si O Si Si O O Si O O O O Si Si O O O Si O Si O O O O O O O O Si O Si Si O Hf O O Hf O Hf O O Hf O Hf O O O O O Hf Hf O O Hf O O O O Hf O O Hf O O O O O O O Hf Hf O O O O Hf O Hf O Hf Hf O O Hf Hf Hf O O Hf O O Hf O Hf O O O O Hf O Hf O O O O Al O Tm Tm O O Tm Al O O Al Al O O Tm O O O O O", "tags": "01110001101101101001010101101101101111000100010111111011000110001001110122111111122221211221121121211211112212212122222112221121222221112211212111111111111111111111", "positions_angstrom": [[1.367, 3.552, 9.495], [1.315, 5.311, 11.525], [6.856, 4.93, 10.061], [3.253, 3.666, 14.137], [2.68, 0.043, 7.7], [1.785, 3.06, 7.999], [7.221, 2.867, 6.384], [6.738, 8.387, 11.521], [8.949, 9.808, 11.393], [1.906, 1.447, 7.932], [3.041, 4.624, 16.46], [5.559, 7.306, 11.718], [5.672, 4.278, 9.087], [9.842, 8.555, 14.885], [5.181, 7.079, 13.241], [3.459, 10.0, 9.046], [2.576, 1.119, 13.254], [0.466, 3.497, 7.074], [2.461, 7.602, 9.026], [2.736, 0.476, 17.028], [6.526, 1.433, 5.983], [0.156, 6.21, 12.194], [8.234, 2.994, 7.736], [7.373, 9.806, 11.078], [9.153, 5.465, 7.006], [4.098, 3.791, 15.579], [7.182, 8.386, 17.087], [6.089, 9.77, 7.217], [6.752, 0.526, 11.908], [6.012, 0.904, 13.359], [8.081, 5.749, 9.325], [10.269, 8.962, 11.182], [10.339, 3.168, 11.5], [5.876, 3.805, 6.597], [2.73, 6.478, 18.832], [10.067, 7.353, 11.234], [5.943, 5.967, 10.928], [1.309, 3.723, 11.081], [10.291, 7.312, 8.319], [7.688, 7.738, 7.794], [4.943, 3.433, 7.908], [7.078, 1.273, 14.545], [8.811, 6.591, 8.127], [9.366, 3.856, 6.854], [3.839, 0.305, 6.552], [4.078, 8.139, 11.19], [5.399, 0.698, 6.949], [2.677, 3.105, 11.674], [9.412, 5.316, 12.633], [5.482, 4.772, 15.481], [0.902, 6.942, 13.522], [9.582, 3.704, 17.089], [8.95, 3.808, 12.132], [5.242, 8.067, 9.007], [7.7, 3.942, 11.058], [3.54, 7.191, 15.181], [3.756, 8.474, 9.578], [8.5, 3.417, 5.464], [6.584, 8.789, 8.384], [2.202, 1.426, 15.901], [1.074, 7.095, 16.668], [1.533, 9.385, 7.404], [3.312, 3.668, 7.697], [7.314, 9.8, 9.433], [9.984, 0.938, 18.937], [0.505, 9.265, 9.796], [5.182, 1.82, 8.139], [0.606, 8.58, 13.931], [8.563, 3.027, 13.428], [3.406, 2.459, 12.993], [1.046, 8.33, 8.582], [0.686, 9.285, 12.465], [8.271, 9.529, 23.001], [4.773, 0.465, 24.528], [4.665, 6.657, 20.56], [1.192, 10.357, 19.315], [1.204, 9.158, 20.924], [4.681, 5.294, 18.939], [1.876, 9.352, 14.595], [4.704, 1.395, 20.425], [9.97, 2.516, 20.349], [10.018, 5.397, 22.72], [1.266, 4.278, 23.005], [3.021, 0.141, 22.717], [3.019, 5.388, 22.71], [8.369, 7.262, 17.252], [10.021, 0.146, 22.709], [8.199, 9.219, 20.737], [1.243, 5.139, 19.249], [6.521, 6.864, 24.102], [1.269, 0.463, 24.53], [8.211, 9.708, 17.087], [4.801, 10.355, 19.061], [1.266, 2.905, 24.479], [1.464, 9.87, 17.275], [10.487, 3.475, 18.508], [4.766, 2.907, 24.483], [10.0, 8.316, 16.871], [3.018, 2.863, 22.523], [5.845, 3.574, 18.586], [6.412, 2.626, 20.284], [8.268, 5.717, 24.536], [4.982, 9.246, 20.79], [4.083, 10.042, 17.003], [1.137, 3.951, 20.87], [1.308, 1.446, 20.614], [10.019, 8.12, 22.522], [6.52, 8.118, 22.518], [6.501, 7.65, 20.439], [10.02, 6.867, 24.107], [4.77, 5.715, 24.524], [3.043, 9.091, 19.139], [10.021, 2.87, 22.522], [8.3, 3.981, 20.559], [3.021, 6.862, 24.098], [3.02, 8.114, 22.514], [10.021, 1.613, 24.103], [6.522, 0.146, 22.711], [6.521, 1.611, 24.107], [3.044, 2.593, 20.418], [8.178, 1.489, 20.55], [8.271, 0.464, 24.529], [1.27, 9.528, 23.0], [3.02, 1.612, 24.107], [9.98, 7.635, 20.502], [1.233, 6.59, 20.795], [8.269, 8.159, 24.475], [2.94, 7.69, 20.528], [4.769, 8.156, 24.472], [8.272, 2.905, 24.477], [4.769, 4.274, 23.004], [6.521, 5.393, 22.713], [8.27, 4.28, 23.007], [2.898, 1.104, 18.581], [6.42, 8.78, 18.582], [8.267, 6.677, 20.812], [1.272, 8.157, 24.473], [4.771, 9.528, 23.001], [4.794, 3.933, 20.903], [8.248, 10.442, 19.119], [1.272, 5.716, 24.531], [10.121, 8.897, 18.888], [6.515, 2.866, 22.526], [2.975, 3.963, 19.03], [1.446, 0.716, 14.495], [5.132, 10.14, 13.788], [1.612, 5.526, 15.308], [6.648, 3.021, 16.666], [6.613, 6.005, 19.207], [4.72, 2.432, 16.134], [3.8, 8.693, 13.604], [8.259, 5.358, 19.318], [8.237, 4.388, 17.725], [4.998, 2.146, 12.921], [8.811, 1.763, 14.587], [5.189, 6.568, 15.638], [8.814, 2.459, 16.296], [10.265, 0.888, 14.384], [3.041, 7.93, 17.164], [9.935, 6.057, 19.087], [6.527, 0.992, 18.677], [0.014, 4.493, 16.07], [4.765, 6.579, 17.4], [6.26, 7.989, 15.856]]}, "structure_after_r2SCAN": {"cell_angstrom": [10.5, 10.5, 30.0], "elements": "O O Si O Si Si Si O O O O Si O O O O O O O Si O Si O Si O Si Si O O Si O Si O O O O O Si O O Si O Si Si O O Si O O O O Si Si O O O Si O Si O O O O O O O O Si O Si Si O Hf O O Hf O Hf O O Hf O Hf O O O O O Hf Hf O O Hf O O O O Hf O O Hf O O O O O O O Hf Hf O O O O Hf O Hf O Hf Hf O O Hf Hf Hf O O Hf O O Hf O Hf O O O O Hf O Hf O O O O Al O Tm Tm O O Tm Al O O Al Al O O Tm O O O O O", "tags": "01110001101101101001010101101101101111000100010111111011000110001001110122111111122221211221121121211211112212212122222112221121222221112211212111111111111111111111", "positions_angstrom": [[1.367, 3.552, 9.495], [1.116, 5.307, 11.466], [6.823, 4.958, 10.05], [2.9, 3.556, 14.193], [2.68, 0.043, 7.7], [1.785, 3.06, 7.999], [7.221, 2.867, 6.384], [6.686, 8.403, 11.571], [8.902, 9.84, 11.394], [1.906, 1.447, 7.932], [2.858, 4.304, 16.601], [5.495, 7.319, 11.732], [5.672, 4.278, 9.087], [9.496, 8.493, 14.742], [5.005, 7.02, 13.21], [3.459, 10.0, 9.046], [2.323, 1.049, 13.291], [0.466, 3.497, 7.074], [2.461, 7.602, 9.026], [2.052, 0.14, 17.069], [6.526, 1.433, 5.983], [-0.06, 6.173, 12.151], [8.234, 2.994, 7.736], [7.317, 9.809, 11.08], [9.153, 5.465, 7.006], [3.91, 3.626, 15.535], [6.625, 8.126, 16.989], [6.089, 9.77, 7.217], [6.607, 0.532, 11.85], [5.75, 0.827, 13.253], [8.081, 5.749, 9.325], [10.199, 8.95, 11.157], [10.193, 3.132, 11.44], [5.876, 3.805, 6.597], [1.951, 6.042, 18.64], [9.883, 7.348, 11.201], [5.934, 6.01, 10.911], [1.158, 3.717, 11.058], [10.291, 7.312, 8.319], [7.688, 7.738, 7.794], [4.943, 3.433, 7.908], [6.8, 1.113, 14.482], [8.811, 6.591, 8.127], [9.366, 3.856, 6.854], [3.839, 0.305, 6.552], [4.038, 8.139, 11.173], [5.399, 0.698, 6.949], [2.475, 3.078, 11.717], [9.224, 5.241, 12.6], [5.115, 4.704, 15.38], [0.627, 6.815, 13.533], [9.118, 3.274, 17.146], [8.797, 3.729, 12.091], [5.242, 8.067, 9.007], [7.582, 3.889, 11.009], [3.033, 6.848, 15.118], [3.756, 8.474, 9.578], [8.5, 3.417, 5.464], [6.584, 8.789, 8.384], [1.707, 1.205, 15.977], [0.488, 6.851, 16.438], [1.533, 9.385, 7.404], [3.312, 3.668, 7.697], [7.314, 9.8, 9.433], [9.301, 0.399, 18.964], [0.505, 9.265, 9.796], [5.182, 1.82, 8.139], [0.359, 8.441, 13.927], [8.401, 2.917, 13.368], [3.149, 2.38, 13.016], [1.046, 8.33, 8.582], [0.627, 9.15, 12.465], [7.564, 8.879, 22.964], [4.066, -0.185, 24.491], [3.946, 6.053, 20.371], [0.512, 9.833, 19.347], [0.498, 8.547, 20.884], [3.987, 4.817, 18.612], [1.599, 9.204, 14.671], [4.034, 0.822, 20.395], [9.297, 1.936, 20.366], [9.311, 4.747, 22.682], [0.559, 3.628, 22.968], [2.314, -0.509, 22.679], [2.312, 4.739, 22.673], [7.802, 6.995, 16.937], [9.314, -0.503, 22.671], [7.551, 8.607, 20.743], [0.555, 4.612, 19.186], [5.814, 6.215, 24.064], [0.562, -0.187, 24.492], [7.611, 9.467, 17.041], [4.144, 9.838, 19.073], [0.559, 2.256, 24.442], [0.774, 9.546, 17.243], [9.873, 2.884, 18.591], [4.059, 2.257, 24.446], [9.456, 8.08, 16.708], [2.311, 2.213, 22.486], [5.187, 3.053, 18.522], [5.702, 2.125, 20.251], [7.561, 5.067, 24.498], [4.318, 8.632, 20.722], [3.414, 9.715, 17.025], [0.469, 3.369, 20.838], [0.62, 0.862, 20.66], [9.312, 7.47, 22.485], [5.813, 7.468, 22.481], [5.803, 7.042, 20.352], [9.313, 6.217, 24.07], [4.063, 5.066, 24.487], [2.362, 8.637, 19.127], [9.314, 2.22, 22.484], [7.578, 3.399, 20.548], [2.314, 6.212, 24.06], [2.313, 7.465, 22.477], [9.314, 0.964, 24.066], [5.815, -0.504, 22.674], [5.814, 0.962, 24.069], [2.353, 2.087, 20.374], [7.455, 0.903, 20.551], [7.564, -0.186, 24.492], [0.563, 8.879, 22.963], [2.313, 0.962, 24.07], [9.278, 7.06, 20.433], [0.555, 6.004, 20.73], [7.562, 7.509, 24.437], [2.245, 7.112, 20.432], [4.062, 7.507, 24.435], [7.565, 2.255, 24.439], [4.062, 3.624, 22.967], [5.814, 4.743, 22.676], [7.563, 3.631, 22.969], [2.184, 0.676, 18.638], [5.93, 8.354, 18.56], [7.553, 6.078, 20.758], [0.565, 7.507, 24.436], [4.064, 8.878, 22.963], [4.09, 3.308, 20.89], [7.583, 9.892, 19.182], [0.565, 5.066, 24.493], [9.452, 8.376, 18.83], [5.808, 2.217, 22.488], [2.309, 3.516, 19.029], [1.148, 0.564, 14.444], [4.845, 10.059, 13.586], [1.297, 5.161, 15.358], [6.295, 2.034, 16.858], [5.953, 5.477, 19.044], [4.486, 2.192, 15.887], [3.579, 8.516, 13.638], [7.56, 4.77, 19.305], [7.661, 3.763, 17.734], [4.744, 2.099, 12.89], [8.536, 1.583, 14.456], [4.682, 6.374, 15.671], [8.541, 2.083, 16.193], [9.986, 0.72, 14.198], [2.399, 7.639, 17.08], [9.216, 5.503, 19.038], [5.89, 0.534, 18.574], [-0.242, 4.198, 16.472], [4.183, 6.423, 17.415], [5.584, 7.902, 15.804]]}, "notes_on_the_results": {"known_limit": "Where our DFT code holds a lanthanide's 4f shell in the core, it uses pslibrary's PAW files with an added f projector. That projector was set by agreement with VASP, so a repeat in VASP isn't wholly independent. "}, "run_times": ["melt and quench of 2 cells with the learned potential PET-MAD, 64 runs (164 atoms): 3,037 to 5,929 s each on 4 vCPUs (AMD EPYC, Intel Xeon).", "r²SCAN relaxation in our DFT code, 127 runs (164 atoms): 94 to 840 s each on 16 vCPUs (AMD EPYC, Intel Xeon).", "HSE06 single point in our DFT code, 4 runs (164 atoms): 530 to 1,198 s each on 16 vCPUs (AMD EPYC, Intel Xeon)."]}